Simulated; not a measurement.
{"formula": "SrCa3Ge2", "space_group": "Pmc2_1", "property": "point defect", "of": {"defect": "N on Ge's site", "site": ["Ge", "2b", 0.5, 0.1489, 0.2795]}, "method": {"name": "r²SCAN supercell at one k-point, searched from several starting structures in PBEsol, corrected for its size, and set against HSE06's band edges", "program": "VASP 6.6.1, with our DFT code for the band edges and the permittivity, and pydefect 0.10.1 for the correction"}, "notes": ["Charges from +1 to −1 were calculated, in a supercell of 48 atoms whose images lie 12.0 Å apart. There, at one mean-value k-point, away from Γ, VASP relaxed twelve defect structures with PBEsol, and then, with r²SCAN, the best at each charge that the defect held. A relaxation stops, often at its first step in the second functional, once it is predicted to gain under 4 meV more in the first or 8 meV in the second, and that gain is counted. One that runs out of steps may have up to 50 meV left. The size correction (after Kumagai and Oba) uses a static permittivity of 23 to 26 by axis. Of two sites it is on the one that is lowest at a charge of +1, by 0.23 eV in PBEsol. Its other charges were started only there, and on another site its levels may differ.", "N₂ is taken as no richer than at 1000 K and 1 bar, and all else is at 0 K.", "Only the nearest neighbours are listed, so longer bonds may be left out."], "caution": "Some of these results are doubtful; see the notes after them.", "values": {"host_band_gap_eV": 0.82, "stable_charges": [1, 0], "transition_levels": [{"charges": "+1/0", "above_valence_band_eV": 0.46, "below_conduction_band_eV": 0.35}], "formation_energy_with_fermi_level_at_valence_band_top_eV": {"+1": 0.98, "0": 1.44, "-1": 2.44}, "formation_energy_with_fermi_level_in_mid_gap_eV": 1.38, "growth_for_these_energies": {"favours_the_defect": "most", "chemical_potentials_from_elements_at_0_K_eV": {"N": -1.59, "Ge": -1.04}, "in_equilibrium_with": ["the phases into which the crystal would decompose, in its place", "solid Ca₂Ge from the Materials Project", "solid Ca₆Ge₂N from Alexandria"]}, "unpaired_electrons": {"+1": 0, "0": 1}, "capture_of_a_carrier": {"charge_before": 0, "captures": "hole", "zero_phonon_line_eV": 0.46, "relaxation_energy_eV": 0.27, "mean_phonon_energy_meV": 28, "huang_rhys_factor": 9.4, "classical_barrier_to_nonradiative_capture_eV": 0.04, "emission_peak_if_radiative_eV": null, "emission_width_at_300_K_eV": null}}, "structure": {"cell": {"a": 4.894, "b": 9.051, "c": 7.909}, "sites": [["Sr", "2a", 0, 0.071, 0], ["Ca", "2a", 0, 0.33, 0.3693], ["Ca", "2b", 0.5, 0.1798, 0.6684], ["Ca", "2b", 0.5, 0.4262, 0.0429], ["Ge", "2a", 0, 0.3563, 0.7557], ["Ge", "2b", 0.5, 0.1489, 0.2795]], "relaxed_in": "r²SCAN", "starting_structure": "a calculated one from the Alexandria database"}, "ground_state": {"method": "r²SCAN", "program": "our DFT code", "energy_above_hull_meV_per_atom": 6, "magnetic_order": "none"}, "notes_on_the_results": {"notes": ["Aligned by the mean electrostatic potential, HSE06's valence-band top lies 0.09 eV below r²SCAN's, and its conduction-band bottom 0.04 eV above r²SCAN's, whose gap is 0.69 eV with the supercell's settings. Unless it is said below, a deep level stays put while those edges move, so its depth changes by that edge's shift.", "No negative state was found to be stable in the gap (though the crossing (0/−1) lies only 0.18 eV inside the conduction band).", "At a charge of +1, it has 5 Ca at 2.34 to 2.39 Å, where Ge had 5 Ca at 3.03 to 3.13 Å and 4 Sr at 3.37 to 3.60 Å (of which 4 Sr are now 4.69 to 4.71 Å away and 1 Ca is now 4.98 Å away), and lies 1.8 Å off the site. At a charge of 0, with one unpaired electron and 43% of the atoms' spin on one N and one Ca, it has 5 Ca at 2.31 to 2.36 Å, where Ge had 5 Ca at 3.03 to 3.13 Å and 4 Sr at 3.37 to 3.60 Å (of which 4 Sr are now 4.75 Å away and 1 Ca is now 5.12 Å away), and lies 1.9 Å off the site.", "These energies put the crystal 6 meV per atom above its competing phases of other formulas, which is within the functional's error, so it is taken as level with them, which narrows the chemical potentials' range or fixes them.", "At a charge of 0 the defect can capture a hole from the valence-band top, which frees 0.46 eV. The atoms then move, by 2.7 amu^½ Å in mass-weighted distance, and give 0.27 eV to phonons, so the emission peaks at 0.19 eV. Of that relaxation, 0.08 eV is the correction for the cell's size, mostly for the ions' polarisation beyond it. The motion and its forces are only those within the cell. By the forces that set off that motion, the phonons' mean energy is 28 meV, and so the Huang–Rhys factor is 9.4. That makes the band 0.21 eV wide at half its height in the cold, and 0.29 eV at 300 K. The two states' parabolas cross 0.04 eV up, which is the classical barrier to capture without light. Any error in HSE06's gap passes into these energies. Stiff modes rule the phonons' mean energy, so the Huang–Rhys factor is a lower bound. By these energies so much of what the capture frees goes to phonons that it would hardly give light, so its peak and width are only for information. In our tests in GaN, this method's emission peaks were 0.15 to 0.9 eV too low.", "The remaining notes are on the crystal's structure and ground state.", "At its size, the gap in r²SCAN is typically 20 to 40% too narrow, by our tests, and can be under half the real one."], "on_the_method": {"known_error": "Twenty donors' levels were 0.15 eV from measured ones on average, but the seven deeper than 0.1 eV were 0.4 off and the worst 1.4; formation energies were 0.5 eV off for Schottky and Frenkel pairs, nearly all in halides, and a like calculation of neutral oxygen vacancies was 0.8 eV off."}}, "run_times": {"this_property": ["Our DFT code, r²SCAN single point (12 atoms, 45 k-points): 31 s on 4 vCPUs (Intel Xeon).", "Our DFT code, HSE06 single point with band energies (12 atoms, 54 k-points, bands at 2 k-points): 3.1 min on 16 vCPUs (AMD EPYC).", "Our DFT code, r²SCAN single point with band energies (12 atoms, 72 k-points, bands at 4 k-points): 28 s on 4 vCPUs (Intel Xeon).", "Our DFT code, r²SCAN DFPT Γ-point phonons, permittivity and Born charges with their ground state (12 atoms, 108 k-points, further k-points of its own for the field's response): 2.1 min on 16 vCPUs (AMD EPYC).", "pydefect, finite-size charge corrections, 13 runs: 2 to 3 s each on 4 vCPUs (AMD EPYC), summing to 27 s.", "Its runs, timed or not, include those on the perfect crystal, and any on an element, but not those behind its hull of competing phases."]}}